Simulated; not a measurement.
{"formula": "Y2InAs", "space_group": "R-3m", "property": "relaxed structure and formation energy", "method": {"name": "r²SCAN+rVV10", "program": "dft"}, "notes": ["A learned potential took the relaxation's first steps, and DFT finished it. No distortion of lower symmetry was looked for, except any that an order of spins or orbitals brings, so the crystal may be unstable against one.", "The hull is built from a list of measured and predicted phases of these elements, in the same method. Most of those were relaxed by a learned potential and then loosely by DFT, which in a few left the potential's cell as it was.", "In our tests the cohesive energies of 22 transition metals missed by 0.4 eV per atom on average, and a compound carries its elements' errors in proportion.", "The states at the Fermi level are averaged over about 0.1 eV.", "Our list of phases has no other structure of this formula, so none was compared."], "structure": {"cell": {"a": 3.978, "c": 23.645}, "sites": [["Y", "6c", 0, 0, 0.2375], ["In", "3a", 0, 0, 0], ["As", "3b", 0, 0, 0.5]], "relaxed_in": "r²SCAN+rVV10", "before_relaxation": {"source": "a calculated one from the Alexandria database", "space_group": "R-3m", "cell": {"a": 3.994, "c": 23.855}, "sites": [["Y", "6c", 0, 0, 0.2371], ["In", "3a", 0, 0, 0], ["As", "3b", 0, 0, 0.5]]}}, "values": {"formation_energy_eV_per_atom": -1.123, "energy_above_hull_meV_per_atom": 106, "cohesive_energy_eV_per_atom": 4.72, "band_gap_eV": 0.0, "states_at_fermi_level_per_eV_per_atom": 0.4, "unenhanced_sommerfeld_coefficient_mJ_per_K2_per_mol_of_atoms": 0.95, "density_g_per_cm3": 5.65, "volume_Å3_per_atom": 27.0, "magnetic_order": "none", "dimensions_of_bonding": 3, "is_polar": false, "nearest_neighbours_Å": {"Y–As": 2.84, "Y–In": 3.23}, "neighbours": {"Y": "3 As at 2.84 Å and 3 In at 3.23 Å", "In": "6 Y at 3.23 Å [octahedron, angles 76 to 104°]", "As": "6 Y at 2.84 Å [AsY₆ octahedron]"}, "shortest_distances_of_other_pairs_Å": {"Y–Y": 3.98, "In–In": 3.98}, "lowest_mixture_of_other_formulas": [{"formula": "YAs", "space_group": "Fm-3m", "share_of_atoms": 0.5, "formation_energy_eV_per_atom": -1.831, "structure_is_from": "the Materials Project"}, {"formula": "YIn", "space_group": "P4/mmm", "share_of_atoms": 0.5, "formation_energy_eV_per_atom": -0.627, "structure_is_from": "the Materials Project"}], "energy_above_that_mixture_meV_per_atom": 106}, "notes_on_the_results": {"notes": ["Through its 3 As, Y shares edges with 3 Y, and corners with 9 Y (Y–As–Y 89 to 180°). That count leaves out In.", "The formation energy is relative to hcp Y (ferromagnetic in r²SCAN+rVV10, unlike the real metal; the moments lower that metal by about 40 meV per Y atom), fcc In and grey As.", "The YIn in the mixture lies 8 meV per atom below a measured form, which is in space group Pm-3m (COD 1539397).", "No lower state came from starting with parallel or opposed spins."], "on_the_method": {"known_error": "On compounds with a large volume per atom in our tests, it missed measured formation enthalpies by 0.06 eV per atom and volumes by 1.7% on average. Its competing phases and elements may have used any of our builds. Put on one zero, their energies agreed within 0.13 meV per atom in nine of ten, but about one magnetic run in fifty ended in another state."}}, "run_times": {"relaxation_and_ground_state": ["The learned potential PET-MAD, first guess at the structure, which DFT may not use (4 atoms): 15 s on 4 vCPUs (AMD EPYC).", "r²SCAN+rVV10 single point, 6 runs: from 6 s (4 atoms, 392 k-points, light settings) to 18 s (8 atoms, 196 k-points, spin-polarised, light settings) on 4 vCPUs (Intel Xeon), summing to 68 s.", "r²SCAN+rVV10 single point, 2 runs (8 atoms, 196 k-points, spin-polarised, light settings): 14 to 20 s each on 16 vCPUs (Intel Xeon).", "r²SCAN+rVV10 relaxation (4 atoms, 392 k-points, 5 steps): 23 s on 4 vCPUs (Intel Xeon).", "r²SCAN+rVV10 relaxation (4 atoms, 2,646 k-points, 4 steps): 12 s on 16 vCPUs (Intel Xeon).", "r²SCAN+rVV10 single point with band energies (4 atoms, 400 k-points, bands at 276 k-points): 18 s on 4 vCPUs (Intel Xeon).", "Together these used 21 vCPU-minutes."]}}